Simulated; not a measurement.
{"formula": "HoNiSb", "space_group": "F-43m", "property": "band gap", "method": {"name": "HSE06, without phonons or spin–orbit coupling, but for the values that name the coupling", "program": "our DFT code", "known_error": "In our tests on eight compounds of Cr, Fe, Co or Ni without moments, HSE06's gap was always wider than the measured one, by 0.5 to 2.3 eV, about as much as it lay above plain r²SCAN's."}, "notes": ["HSE06's band edges were sought on its k-mesh, at points where the ground state's bands lie at or near their edges, and where its own levels pointed to a narrower gap. So a place that symmetry doesn't fix is usually taken from those bands, and is only rough.", "Real 4f levels can lie within the gap, and absorb light below it.", "Coordinates of k are in the reciprocal axes of the conventional cell.", "The remaining notes are on the crystal's structure and ground state.", "Ho is calculated as trivalent, with its 4f electrons held in the core, so their moment and levels are left out. Its PAW file is pslibrary's, regenerated with an added f projector that was set by agreement with VASP.", "The ground state's values with spin–orbit coupling are our DFT code's without it, plus the changes that VASP finds in r²SCAN, since our DFT code can't add it with our PAW files that hold 4f electrons in the core."], "caution": "The crystal's structure or ground state is in some doubt; see the notes after the results.", "values": {"band_gap_eV": 0.44, "gap_type": "indirect", "valence_top_at": "Γ", "conduction_bottom_at": "X", "least_direct_gap_eV": 1.54, "least_direct_gap_at": "near k = (0.17, 0.06, 0)", "band_gap_with_spin_orbit_eV": 0.43, "least_direct_gap_with_spin_orbit_eV": 1.46}, "measured": ["Measured: band gap 0.15 eV (thermal activation gap)."], "structure": {"cell": {"a": 6.288}, "sites": [["Ho", "4a", 0, 0, 0], ["Ni", "4c", 0.25, 0.25, 0.25], ["Sb", "4b", 0.5, 0.5, 0.5]], "relaxed_in": "r²SCAN", "starting_structure": "a measured one from the Crystallography Open Database"}, "ground_state": {"method": "r²SCAN", "program": "our DFT code", "energy_above_hull_meV_per_atom": 0, "band_gap_eV": 0.4, "band_gap_with_spin_orbit_eV": 0.38, "magnetic_order_without_4f_moments": "none"}, "notes_on_the_results": {"notes": ["The gap with spin–orbit coupling is HSE06's, less the 0.01 eV that the coupling takes from the gap in VASP's r²SCAN on this structure. That is only an estimate. The least direct gap with it is estimated in the same way. The coupling can't be added in our DFT code, since our PAW files with 4f electrons in the core are only scalar-relativistic.", "The remaining notes are on the crystal's structure and ground state.", "Learned potentials relaxed some other structures of this formula and put them higher, and DFT didn't calculate them, so one may still be lower."]}, "run_times": {"this_property": ["Our DFT code, HSE06 single point with band energies (3 atoms, 6×6×6 k-mesh, bands at 1 k-point): 15 s on 16 vCPUs (AMD EPYC)."]}}